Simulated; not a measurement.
{"formula": "Ce5Ta2O12", "space_group": "C2/m", "property": "relaxed structure and formation energy", "method": {"name": "r²SCAN+U (U = 1 eV on Ce)", "program": "dft", "known_error": "On oxides and halides of Ce and uranium in our tests, it missed measured formation enthalpies by 0.04 eV per atom on average."}, "notes": ["A learned potential took the relaxation's first steps, and DFT finished it. No distortion of lower symmetry was looked for, except any that an order of spins or orbitals brings, so the crystal may be unstable against one.", "The values with spin–orbit coupling rest on a further run, with no atom moved and the spins started along c. All the others leave it out.", "The hull is built from a list of measured and predicted phases of these elements, in the same method. Most of those were relaxed by a learned potential and then loosely by DFT, which in a few left the potential's cell as it was.", "The energies of the metals with a U, and of O₂, F₂ and Cl₂, each have a shift that is fitted to measured formation enthalpies.", "A label such as Ce1 counts that element's sites, in the structure's order.", "The formation energy is relative to Ce's fitted energy, bcc Ta and O₂'s fitted energy.", "Our list of phases has no other structure of this formula, so none was compared.", "The electrons with a U may settle in several states, and this is the lowest that a search found in this cell. The moment on Ce is the spin alone, without the orbital moment, which opposes the spin and is usually larger.", "Its gap is called direct or indirect in the zone of the magnetic cell, which is twice as large as the crystal's primitive cell and folds its bands.", "The formation energy isn't corrected for spin–orbit coupling.", "In our tests on UO₂, CeO₂ and CeF₃, the gap in r²SCAN+U was about 1 to 3 eV too narrow (against the measured gaps in Chen and Kaltsoyannis, J. Phys. Chem. C 126, 11426, 2022; Lukens et al., Chemical Science, 2023; and Itoh et al., Journal of Luminescence, 2009).", "r²SCAN+U can choose the wrong magnetic order, or give one to a crystal that really has none."], "values": {"formation_energy_eV_per_atom": -3.653, "energy_above_hull_meV_per_atom": 44, "band_gap_eV": 0.69, "gap_is_direct": false, "least_direct_gap_eV": 0.71, "density_g_per_cm3": 7.2, "volume_Å3_per_atom": 15.23, "magnetic_order": "antiferromagnetic", "kind_of_order_is_decided_in_this_method": true, "net_moment_μB_per_formula_unit": 0.0, "band_gap_with_spin_orbit_eV": 0.64, "dimensions_of_bonding": 3, "is_polar": false, "nearest_neighbours_Å": {"Ta–O": 1.96, "Ce–O": 2.4}, "neighbours": {"Ce1": "6 O (2 at 2.43 and 4 at 2.44 Å) [CeO₆ octahedron, angles 77 to 103°]", "Ce2 and Ce3": "7 O at 2.40 to 2.55 Å", "Ta": "6 O (2 at 1.96, 2 at 2.03 and 2 at 2.11 Å) [TaO₆ octahedron, angles 80 to 95°]", "O1": "2 Ta at 2.03 Å (89° apart) and 1 Ce at 2.43 Å", "O2": "2 Ta at 2.11 Å (100° apart) and 2 Ce at 2.44 and 2.48 Å", "O3": "4 Ce at 2.40 to 2.44 Å", "O4": "1 Ta at 1.96 Å and 3 Ce (1 at 2.44, 1 at 2.54 and 1 at 2.55 Å)"}, "shortest_distances_of_other_pairs_Å": {"Ta–Ta": 2.85, "Ce–Ta": 3.52, "Ce–Ce": 3.64}, "lowest_mixture_of_other_formulas": [{"formula": "Ce3TaO7", "space_group": "Cmcm", "share_of_atoms": 0.926, "formation_energy_eV_per_atom": -3.746, "structure_is_from": "the Materials Project"}, {"formula": "CeTaO4", "space_group": "P2_1/c", "share_of_atoms": 0.063, "formation_energy_eV_per_atom": -3.61, "structure_is_from": "the Materials Project"}, {"formula": "Ta", "space_group": "P-42_1m", "share_of_atoms": 0.011, "formation_energy_eV_per_atom": -0.01, "lies_below_the_elements_reference": true, "structure_is_from": "the Materials Project"}], "energy_above_that_mixture_meV_per_atom": 44}, "structure": {"cell": {"a": 12.879, "b": 6.076, "c": 7.749, "beta": 107.39}, "sites": [["Ce", "2a", 0, 0, 0], ["Ce", "4i", 0.3074, 0, 0.1399], ["Ce", "4i", 0.3088, 0, 0.6708], ["Ta", "4h", 0, 0.2347, 0.5], ["O", "4i", -0.0007, 0, 0.3136], ["O", "4i", 0.4991, 0, 0.675], ["O", "8j", 0.1554, 0.2504, 0.0775], ["O", "8j", 0.1587, 0.2617, 0.5789]], "relaxed_in": "r²SCAN+U (U = 1 eV on Ce)", "before_relaxation": {"source": "a calculated one from the Alexandria database", "space_group": "C2/m", "cell": {"a": 12.747, "b": 6.015, "c": 7.766, "beta": 107.63}, "sites": [["Ce", "2a", 0, 0, 0], ["Ce", "4i", 0.3092, 0, 0.1419], ["Ce", "4i", 0.3106, 0, 0.6683], ["Ta", "4h", 0, 0.2243, 0.5], ["O", "4i", 0.0012, 0, 0.2989], ["O", "4i", 0.4989, 0, 0.6797], ["O", "8j", 0.1568, 0.2509, 0.0768], ["O", "8j", 0.1631, 0.2621, 0.5834]]}}, "notes_on_the_results": {"notes": ["Through its 6 O, Ce1 shares edges with 2 Ce, and corners with 8 Ce (Ce–O–Ce 122 to 123°) and 4 Ta. Through its 7 O, Ce2 shares edges with 7 Ce and 2 Ta, and corners with 3 Ce. Through its 7 O, Ce3 shares edges with 6 Ce and 2 Ta, and corners with 3 Ce and 2 Ta. Through its 6 O, Ta shares edges with 4 Ce and 2 Ta, and corners with 4 Ce.", "The relaxed crystal is itself among the listed phases, one from Alexandria.", "Occupations of the f shells' natural orbitals, out of 1 for each spin, with U = 1 eV on Ce: Ce1, majority 1.00, 0.05, 0.04, 0.03, 0.01 × 3 and minority 0.03, 0.02 × 2, 0.01 × 3, 0.00; Ce2, majority 0.98, 0.03, 0.02 × 3, 0.01 × 2 and minority 0.03, 0.02 × 2, 0.01 × 4; Ce3, majority 0.99, 0.03, 0.02 × 3, 0.01 × 2 and minority 0.03, 0.02 × 2, 0.01 × 4."]}, "run_times": {"relaxation_and_ground_state": ["The learned potential PET-MAD, first guess at the structure, which DFT may not use (19 atoms): 14 s on 4 vCPUs (AMD EPYC).", "r²SCAN+U single point, with its SCF unconverged (19 atoms, 36 k-points, spin-polarised): 3.0 min on 4 vCPUs (Intel Xeon).", "r²SCAN+U single point, 64 runs (spin-polarised): from 19 s (19 atoms, 72 k-points, light settings) to 12 min (38 atoms, 50 k-points, light settings) on 16 vCPUs, summing to 3.3 h.", "r²SCAN+U single point, 2 runs (19 atoms): 2.0 min (72 k-points, light settings) and 2.1 min (36 k-points, spin-polarised) on 4 vCPUs (Intel Xeon).", "r²SCAN+U single point (38 atoms, 90 k-points, spin-polarised): 3.3 min on 32 vCPUs (AMD EPYC).", "r²SCAN+U search for the lowest filling of the orbitals, 2 runs (spin-polarised, light settings): 2.5 min (38 atoms, 4 k-points) and 3.3 min (19 atoms, 12 k-points) on 4 vCPUs (Intel Xeon).", "r²SCAN+U relaxation, 4 runs (spin-polarised): from 5.3 min to 14 min (both of those: 38 atoms, 72 k-points, 6 steps) on 16 vCPUs, summing to 39 min.", "r²SCAN+U single point with band energies, 3 runs (38 atoms, spin-polarised): from 97 s (24 k-points, bands at 11 k-points) to 7.8 min (90 k-points, bands at 146 k-points) on 16 vCPUs, summing to 16 min.", "r²SCAN+U+SOC single point with band energies (38 atoms, 24 k-points, bands at 11 k-points): 32 min on 16 vCPUs (Intel Xeon).", "Together these used 79 vCPU-hours."]}}